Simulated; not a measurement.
{"material": "amorphous SiO₂/largely crystalline HfO₂ with an oxide layer of V, at 3.6×10¹⁴ cations/cm²", "family": "thinner and thicker dipole layers between amorphous silica and largely crystalline hafnia", "design": {"dopant": "V", "codopant": null, "share": 50, "cations": 4}, "added_cations_1e14_per_cm2": {"V": 3.63}, "method": "Learned potentials made this structure. NEP89 quenched the two films, and PET-MAD relaxed them, and then, with every mass set to 25 u, melted the middle of the stack at 5000 K, held it at 3200 K for 4.5 ps, cooled it to 1400 K in 9 ps and then to 100 K, and relaxed it. r²SCAN at 500 eV (PAW, Γ point, dipole correction) then relaxed it for up to 12 steps, towards 0.12 eV/Å. Atoms tagged 0 stayed where the potentials put them, and those tagged 2 moved as one body. The undoped stacks' and crystalline oxides' values were calculated beforehand in the DFT code, with the same PAW files. A threshold shift is the vacuum step of a blank, which is the same stack with a layer of HfO₂, less this stack's. The blank's layer has as many cations as this one. What HSE06 adds to the blank is taken from a blank with eight. No cell was tested for whether bonds still join the silica to the hafnia.", "check_against_measurements": "At this dose the method failed its check. With La, Al and Y, mean shifts from the blank were 0.165 V off, where predicting no shift gives 0.166, though the three came out in the measured order. From the stack with no layer, which wasn't the check's zero, they were 0.05 V off. The measured values were interpolated or scaled from other doses, and the other elements and quantities are unchecked at this one. No measured shift was compared for V.", "limits": "There is no silicon channel, gate metal or fixed charge, and the layer was put at the interface by hand. The potentials have no explicit long-range electrostatics. PET-MAD's energies favour large dipoles more than r²SCAN's do, so it probably exaggerates differences between layers. The slab's free faces can set its gap. The melt's height is fixed by an assumed volume for each oxide, which the added thickness mostly repeats.", "note": "This is one small glass. Its step scatters from glass to glass by 0.6 to 1.2 V, depending on the layer, so only the mean of many is a prediction. A state's shares are as the DFT code divides it among the atoms, and another division would give other shares.", "zero_of_the_shifts": "The blank only adds HfO₂ to HfO₂, which should shift nothing, yet its vacuum step lies 0.21 ± 0.05 V from that of the stack with no layer, for an unknown cause. So the zero of these shifts is unsure by about that much, and those from the blank were mostly more negative than the measured ones. This layer's mean shift is negative from the blank and positive from the stack with no layer, so the calculation doesn't show which way it moves a threshold.", "threshold_shift_of_all_cells_V": {"mean": -0.183, "standard_error": 0.064, "cells": 127, "mean_from_the_stack_with_no_layer": 0.032}, "r2SCAN": {"vacuum_step_hafnia_less_silica_eV": -0.55, "slab_gap_eV": 2.293, "highest_filled_state_shares": {"O": 0.95, "Si": 0.0, "Hf": 0.05, "V": 0.0}, "lowest_empty_state_shares": {"O": 0.28, "Si": 0.0, "Hf": 0.05, "V": 0.68}, "threshold_shift_V": -1.369, "largest_force_left_eV_per_angstrom": 0.084, "dopants": {"V": {"effective_coordination_number": 3.74, "oxygen_bond_angstrom": 1.714, "share_of_its_oxygens_on_Si": 0.27, "share_of_its_oxygens_on_Hf": 0.53}}, "Si_O_Si_bridges": 44, "oxygens_on_one_Si": 8, "O_O_bonds": 0}, "structure_from_the_learned_potentials": {"cell_angstrom": [10.5, 10.5, 28.0], "elements": "O O O O O O O O Si O Si O O O Si O Si O O Si O Si O O Si Si Si O O O Si O O O Si O Si O O O Si O O O O O O O O Si Si Si Si O Si O O O O Si O O Si O Si O Si O O O Si Si Hf O O Hf Hf O O O O Hf O O O O O Hf O Hf O O O O Hf O O Hf O Hf O Hf O O O O O O Hf O O O O Hf Hf Hf O Hf O O Hf O O O Hf O Hf O O O Hf Hf O O Hf O Hf O O O Hf O Hf O O O O O V O O V O O V V O O", "tags": "00101010110110110010100000011110010101010110100010100010111100111010101121212222121221211112112121121212221122221211212211212212212211211112121111111111111111", "positions_angstrom": [[5.346, 7.885, 5.328], [6.791, 5.822, 5.728], [10.104, 9.954, 11.809], [0.037, 2.566, 6.543], [6.194, 5.287, 12.285], [3.437, 4.273, 7.962], [9.064, 7.306, 18.286], [1.665, 0.792, 5.575], [3.854, 9.499, 12.16], [7.348, 1.813, 10.013], [1.586, 2.216, 6.338], [7.423, 5.327, 9.909], [1.401, 9.758, 9.783], [2.336, 8.826, 7.074], [7.971, 0.505, 9.315], [1.824, 3.554, 9.781], [7.77, 0.373, 6.176], [4.191, 5.452, 5.704], [8.393, 3.186, 11.829], [1.474, 7.513, 7.55], [5.663, 2.379, 11.888], [8.383, 5.905, 5.998], [7.542, 0.557, 7.772], [5.347, 9.317, 7.524], [9.937, 8.491, 5.787], [5.214, 8.133, 8.638], [2.143, 9.734, 5.713], [0.512, 3.918, 11.993], [7.408, 9.844, 10.308], [3.875, 8.636, 9.362], [0.261, 0.144, 10.474], [5.153, 6.782, 7.723], [8.458, 3.424, 7.863], [3.007, 2.793, 11.999], [2.932, 2.97, 8.777], [3.885, 0.404, 11.35], [5.375, 6.476, 6.126], [8.949, 5.58, 12.064], [8.534, 5.994, 7.623], [2.763, 8.421, 11.555], [9.028, 3.075, 6.365], [6.239, 7.763, 9.758], [9.741, 4.464, 9.777], [8.937, 9.77, 5.877], [9.988, 3.048, 15.934], [9.098, 7.178, 5.251], [3.725, 9.862, 5.272], [1.899, 6.135, 6.77], [9.59, 0.432, 9.396], [8.52, 4.809, 8.733], [7.472, 5.941, 11.463], [2.922, 4.879, 6.532], [5.168, 9.394, 5.895], [10.449, 7.977, 7.242], [6.643, 8.639, 11.049], [0.84, 8.941, 5.008], [7.549, 7.545, 11.786], [0.912, 1.506, 11.003], [1.221, 1.041, 15.513], [1.568, 2.951, 11.248], [6.382, 10.398, 5.462], [2.355, 1.893, 7.724], [2.405, 8.502, 9.978], [4.139, 2.341, 9.661], [7.242, 2.079, 11.604], [8.192, 1.866, 5.668], [4.222, 1.975, 11.246], [2.261, 3.598, 5.74], [1.698, 7.29, 9.151], [8.988, 4.465, 5.513], [9.548, 4.253, 11.388], [6.165, 3.316, 16.5], [3.934, 2.457, 22.566], [9.283, 9.924, 14.431], [2.645, 4.21, 22.936], [3.155, 9.199, 15.477], [1.268, 4.209, 21.467], [0.146, 9.459, 21.17], [7.926, 5.952, 20.976], [7.92, 9.454, 20.975], [3.311, 9.75, 13.628], [3.931, 9.457, 22.567], [6.299, 6.632, 17.277], [5.399, 5.958, 21.169], [5.085, 7.707, 22.988], [1.503, 4.387, 19.301], [2.672, 9.457, 20.984], [3.078, 6.128, 18.929], [1.6, 7.69, 19.335], [2.072, 5.747, 15.349], [6.684, 4.145, 19.472], [7.89, 7.706, 22.928], [7.079, 0.678, 19.155], [1.966, 9.604, 17.15], [1.268, 7.71, 21.468], [6.862, 7.698, 19.429], [2.64, 0.707, 22.938], [2.849, 9.329, 18.957], [9.692, 9.659, 17.557], [3.936, 5.957, 22.564], [8.272, 7.743, 15.731], [6.52, 4.209, 21.461], [4.314, 0.148, 16.102], [10.331, 7.71, 22.992], [5.087, 4.208, 22.989], [2.642, 7.71, 22.94], [4.091, 4.44, 19.242], [7.258, 4.299, 17.168], [9.179, 9.457, 22.559], [2.676, 5.961, 20.983], [0.149, 2.459, 21.17], [5.395, 9.459, 21.171], [3.851, 5.684, 14.121], [9.181, 2.458, 22.56], [5.539, 0.633, 17.485], [0.624, 0.718, 17.549], [5.082, 0.708, 22.991], [3.279, 2.735, 18.882], [7.889, 0.71, 22.924], [10.329, 0.708, 22.988], [10.036, 7.75, 16.6], [5.771, 3.788, 14.979], [7.892, 4.21, 22.937], [4.09, 7.837, 18.649], [6.512, 0.709, 21.459], [7.923, 2.466, 20.976], [8.024, 9.203, 18.805], [0.152, 5.96, 21.175], [10.334, 4.207, 22.99], [9.747, 2.056, 18.274], [1.266, 0.709, 21.466], [9.181, 5.956, 22.562], [7.045, 1.913, 16.784], [9.159, 4.455, 18.867], [6.515, 7.709, 21.458], [6.677, 9.322, 17.234], [0.25, 4.015, 17.787], [6.379, 6.406, 14.651], [1.415, 0.489, 19.34], [2.674, 2.455, 20.984], [7.612, 5.829, 18.779], [5.396, 2.459, 21.171], [7.911, 2.67, 18.725], [4.847, 2.733, 17.331], [0.239, 5.73, 16.572], [5.4, 8.982, 12.02], [10.194, 1.794, 13.463], [7.677, 0.848, 12.603], [0.594, 2.478, 14.855], [2.922, 5.562, 17.004], [1.497, 7.694, 15.341], [6.479, 7.764, 16.13], [1.633, 3.844, 14.661], [4.09, 0.688, 18.89], [5.49, 5.245, 13.953], [9.307, 0.335, 13.135], [1.77, 2.549, 17.558], [4.841, 8.118, 15.62]]}, "structure_after_r2SCAN": {"cell_angstrom": [10.5, 10.5, 28.0], "elements": "O O O O O O O O Si O Si O O O Si O Si O O Si O Si O O Si Si Si O O O Si O O O Si O Si O O O Si O O O O O O O O Si Si Si Si O Si O O O O Si O O Si O Si O Si O O O Si Si Hf O O Hf Hf O O O O Hf O O O O O Hf O Hf O O O O Hf O O Hf O Hf O Hf O O O O O O Hf O O O O Hf Hf Hf O Hf O O Hf O O O Hf O Hf O O O Hf Hf O O Hf O Hf O O O Hf O Hf O O O O O V O O V O O V V O O", "tags": "00101010110110110010100000011110010101010110100010100010111100111010101121212222121221211112112121121212221122221211212211212212212211211112121111111111111111", "positions_angstrom": [[5.346, 7.885, 5.328], [6.791, 5.822, 5.728], [10.107, 10.087, 11.859], [0.037, 2.566, 6.543], [6.516, 5.193, 12.43], [3.437, 4.273, 7.962], [9.947, 7.145, 18.505], [1.665, 0.792, 5.575], [4.005, 9.516, 12.239], [7.347, 1.819, 9.993], [1.586, 2.216, 6.338], [7.462, 5.316, 9.933], [1.408, 9.788, 9.825], [2.336, 8.826, 7.074], [8.057, 0.552, 9.302], [1.837, 3.573, 9.776], [7.77, 0.373, 6.176], [4.191, 5.452, 5.704], [8.511, 3.233, 11.742], [1.474, 7.513, 7.55], [5.732, 2.512, 11.845], [8.383, 5.905, 5.998], [7.542, 0.557, 7.772], [5.347, 9.317, 7.524], [9.937, 8.491, 5.787], [5.214, 8.133, 8.638], [2.143, 9.734, 5.713], [0.596, 3.959, 11.994], [7.617, 9.841, 10.286], [3.905, 8.63, 9.406], [0.304, 0.224, 10.526], [5.153, 6.782, 7.723], [8.458, 3.424, 7.863], [3.098, 2.933, 12.005], [2.932, 2.97, 8.777], [3.927, 0.507, 11.605], [5.375, 6.476, 6.126], [9.136, 5.659, 11.984], [8.534, 5.994, 7.623], [2.821, 8.547, 11.612], [9.028, 3.075, 6.365], [6.362, 7.822, 9.648], [9.808, 4.506, 9.709], [8.937, 9.77, 5.877], [10.517, 3.149, 16.163], [9.098, 7.178, 5.251], [3.725, 9.862, 5.272], [1.899, 6.135, 6.77], [9.681, 0.6, 9.406], [8.52, 4.809, 8.733], [7.62, 5.946, 11.475], [2.922, 4.879, 6.532], [5.168, 9.394, 5.895], [10.449, 7.977, 7.242], [6.774, 8.658, 10.958], [0.84, 8.941, 5.008], [7.603, 7.543, 11.743], [1.049, 1.531, 11.08], [1.546, 1.064, 15.646], [1.658, 3.0, 11.268], [6.382, 10.398, 5.462], [2.355, 1.893, 7.724], [2.428, 8.548, 10.027], [4.112, 2.293, 9.679], [7.302, 2.172, 11.568], [8.192, 1.866, 5.668], [4.277, 2.048, 11.29], [2.261, 3.598, 5.74], [1.722, 7.342, 9.163], [8.988, 4.465, 5.513], [9.67, 4.302, 11.327], [7.033, 3.158, 16.659], [4.878, 2.283, 22.732], [9.097, 10.001, 14.414], [3.59, 4.036, 23.102], [4.135, 8.954, 15.642], [2.213, 4.035, 21.632], [1.091, 9.286, 21.336], [8.871, 5.778, 21.142], [8.865, 9.28, 21.141], [3.785, 9.501, 13.816], [4.875, 9.283, 22.733], [7.268, 6.544, 17.384], [6.344, 5.784, 21.334], [6.029, 7.533, 23.153], [2.42, 4.179, 19.498], [3.617, 9.284, 21.15], [3.954, 5.926, 19.064], [2.501, 7.526, 19.484], [2.799, 5.513, 15.548], [7.606, 3.964, 19.64], [8.835, 7.532, 23.094], [7.988, 0.51, 19.31], [2.933, 9.544, 17.245], [2.212, 7.536, 21.634], [7.735, 7.537, 19.583], [3.584, 0.534, 23.104], [3.742, 9.167, 19.098], [10.627, 9.478, 17.768], [4.881, 5.783, 22.73], [9.3, 7.606, 15.852], [7.464, 4.035, 21.627], [5.255, -0.046, 16.194], [11.276, 7.536, 23.157], [6.031, 4.034, 23.155], [3.587, 7.536, 23.105], [5.004, 4.272, 19.379], [8.071, 4.184, 17.326], [10.124, 9.283, 22.725], [3.621, 5.787, 21.149], [1.093, 2.286, 21.336], [6.34, 9.286, 21.337], [4.655, 5.606, 14.539], [10.126, 2.285, 22.726], [6.46, 0.454, 17.608], [1.525, 0.553, 17.71], [6.027, 0.535, 23.157], [4.183, 2.557, 19.035], [8.834, 0.536, 23.09], [11.274, 0.534, 23.154], [10.99, 7.566, 16.858], [6.585, 3.586, 15.134], [8.837, 4.037, 23.103], [4.905, 7.652, 18.582], [7.457, 0.535, 21.625], [8.867, 2.292, 21.142], [8.932, 9.027, 18.985], [1.096, 5.786, 21.341], [11.278, 4.033, 23.156], [10.668, 1.905, 18.411], [2.21, 0.535, 21.632], [10.125, 5.782, 22.728], [7.938, 1.773, 16.931], [10.052, 4.286, 19.001], [7.46, 7.535, 21.624], [7.643, 9.175, 17.363], [1.175, 3.836, 17.979], [7.31, 6.159, 14.78], [2.334, 0.316, 19.511], [3.619, 2.281, 21.15], [8.498, 5.663, 18.928], [6.341, 2.286, 21.336], [8.822, 2.509, 18.884], [5.734, 2.541, 17.494], [1.041, 5.562, 16.796], [5.515, 9.043, 11.864], [10.309, 1.853, 13.677], [7.718, 0.984, 12.606], [0.916, 2.482, 14.975], [3.597, 5.179, 17.223], [2.398, 7.492, 15.647], [7.513, 7.654, 16.23], [2.091, 3.756, 14.725], [5.012, 0.48, 19.008], [6.244, 5.091, 14.198], [9.325, 0.48, 13.203], [2.683, 2.346, 17.696], [5.937, 8.04, 15.596]]}, "run_times": ["melt and quench of 2 cells with the learned potential PET-MAD, 64 runs (158 atoms): 4,164 to 5,514 s each on 4 vCPUs (AMD EPYC).", "r²SCAN relaxation, 128 runs (158 atoms): 107 to 878 s each on 16 vCPUs (AMD EPYC, Intel Xeon).", "HSE06 single point, 4 runs (158 atoms): 490 to 1,251 s each on 16 vCPUs (AMD EPYC, Intel Xeon)."]}